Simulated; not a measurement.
{"formula": "NbW2B4", "space_group": "Immm", "property": "orbital make-up of the electronic states", "method": {"name": "r²SCAN, with Löwdin's projections of the states", "program": "our DFT code", "known_error": "In our tests on 61 crystals, our DFT code and VASP agreed within 0.05 eV on a centre and 1 point on a share nine times in ten, but another choice of orbitals often changes a share by 10 to 60% of itself, and typically moves a centre by 0.1 eV, or by 0.3 for an early metal's d and 0.7 for a metal's p."}, "notes": ["Our DFT code projects the states on free atoms' orbitals, made orthogonal by Löwdin's method, and our own script averages over energy, so counts and shares are approximate.", "A shell's centre is the mean energy of the middle 80% of its filled states, over all its element's atoms, and its marks are the means around their 10% and 90% points. Its count includes its share of the bonds, so a formally empty shell has one too.", "Energies are from the Fermi level, and states are counted down to −17 eV. A shell may have gaps between its marks, so its centre is a mean and needn't be a level. Weight in a distant band can pull a mark far out, and the centre too.", "Densities of states are of both spins, and are converged to about 5%, except beside narrow peaks and in dips. Those at the Fermi level are averaged over about 0.1 eV, so beside a steep edge they take in its tail.", "The rest of the states lies in shells that aren't named, such as most elements' outer s, or in no orbital, as between the atoms. Most metals' empty p shells aren't projected on, so their neighbours' counts and shares take in part of that weight.", "These states are calculated without spin–orbit coupling, which would split W 5d."], "values": {"filled_shells": {"Nb 4d": {"electrons_per_atom": 4.2, "centre_eV": -4.69, "lower_mark_eV": -10.3, "upper_mark_eV": -0.9}, "W 5d": {"electrons_per_atom": 4.9, "centre_eV": -4.3, "lower_mark_eV": -8.5, "upper_mark_eV": -0.9}, "B 2p": {"electrons_per_atom": 2.5, "centre_eV": -6.2, "lower_mark_eV": -10.6, "upper_mark_eV": -3.2}}, "states_at_the_fermi_level_per_eV_per_atom": 0.3, "mean_states_per_eV_per_atom_in_ranges_from_the_fermi_level": {"−1.5 to 0 eV": 0.27, "−0.3 to 0 eV": 0.27, "0 to 0.3 eV": 0.34, "0 to 1.5 eV": 0.42}, "shares_at_the_fermi_level_percent": {"W 5d": 59, "Nb 4d": 21, "B 2p": 15, "the rest": 4}, "states_at_the_fermi_level_per_eV_per_atom_of_its_element": {"Nb 4d": 0.46, "W 5d": 0.62, "B 2p": 0.082}}, "structure": {"cell": {"a": 3.095, "b": 3.209, "c": 13.873}, "sites": [["Nb", "2a", 0, 0, 0], ["W", "4j", 0.5, 0, 0.186], ["B", "4i", 0, 0, 0.4339], ["B", "4j", 0.5, 0, 0.364]], "relaxed_in": "r²SCAN", "starting_structure": "a calculated one from the Alexandria database"}, "ground_state": {"method": "r²SCAN", "program": "our DFT code", "energy_above_hull_meV_per_atom": 8, "magnetic_order": "none"}, "notes_on_the_results": {"notes": ["Within 1.5 eV of the Fermi level the density of states, per eV and atom and averaged over about 0.1 eV, is highest (0.56) at the upper end of that range. Within 1.5 eV of the Fermi level it is lowest (0.19) at the lower end of that range."]}, "run_times": {"this_property": ["Our DFT code, r²SCAN single point with density of states (7 atoms, 12×12×12 k-mesh, 22×22×22 k-mesh for the density of states): 20 s on 16 vCPUs (AMD EPYC)."]}}